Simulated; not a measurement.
{"formula": "LaMoO5", "space_group": "P2_1/c", "property": "Seebeck coefficient against doping and temperature", "of": {"carriers": "electrons"}, "method": {"name": "Boltzmann equation at a constant relaxation time, on r²SCAN's bands with spin–orbit coupling", "program": "The DFT code and BoltzTraP2 26.3.1", "known_error": "In our only tests with gaps over 1 eV in r²SCAN, on three oxides and TiCoSb, whose gaps reach 2.2 eV, it fell short of all 14 measured coefficients, typically by a third. Our checks add no k-points between the lines that a note describes, so a value can occasionally be off by several times what they show, above all where many bands cross near an edge, as in a supercell."}, "notes": ["Each mass is that of one parabolic band with as many electrons and the same conductivity or Seebeck coefficient.", "The values without an axis are for grains of all orientations side by side. In so low a symmetry the axes are the conductivity's principal ones, which are found anew at each doping and temperature.", "While one sign of carrier conducts, the coefficient depends on how the relaxation time changes with energy, and not on its length. The second set of values has scattering in proportion to the density of states, which in doped crystals missed measurements by more, nearly always falling short, and sometimes had the wrong sign.", "The highest power factor is sought among the dopings of 10¹⁷ to 10²¹ per cm³ that give the coefficient the carriers' own sign, and leave the Fermi level within 0.5 eV of the gap.", "Doping only moves the Fermi level in the static crystal's bands, which is crude at 10²¹ per cm³. Phonon drag and polarons are left out, and whether the crystal can be so doped or so heated isn't calculated.", "The remaining notes are on the crystal's structure and ground state.", "The gap in r²SCAN is typically 20 to 30% too narrow, by our tests."], "values": {"net_doping_per_cm3": [1e+18, 1e+19, 1e+20, 1e+21], "seebeck_coefficient_microvolt_per_K": {"300 K": [-662, -464, -267, -80], "600 K": [-731, -533, -335, -143], "900 K": [-778, -580, -382, -187]}, "seebeck_coefficient_with_scattering_by_density_of_states_microvolt_per_K": {"300 K": [-636, -438, -242, -51], "600 K": [-696, -498, -299, -100], "900 K": [-739, -540, -342, -142]}, "seebeck_coefficient_by_axis_microvolt_per_K": {"best conducting": {"300 K": [-665, -467, -269, -76], "600 K": [-727, -529, -331, -137], "900 K": [-774, -575, -377, -182]}, "second": {"300 K": [-664, -466, -269, -81], "600 K": [-729, -530, -332, -137], "900 K": [-770, -572, -374, -176]}, "third": {"300 K": [-629, -431, -237, null], "600 K": [null, null, null, null], "900 K": [null, null, null, null]}}, "conductivity_over_relaxation_time_1e18_per_ohm_m_s": {"300 K": [0.0086, 0.086, 0.84, 7.0], "600 K": [0.0058, 0.058, 0.57, 4.6], "900 K": [0.0036, 0.036, 0.35, 3.0]}, "conductivity_over_relaxation_time_by_axis_1e18_per_ohm_m_s": {"best conducting": {"300 K": [0.013, 0.13, 1.3, 11], "600 K": [0.0086, 0.085, 0.84, 6.8], "900 K": [0.0052, 0.052, 0.51, 4.4]}, "second": {"300 K": [0.011, 0.11, 1.1, 9.3], "600 K": [0.0076, 0.076, 0.74, 6.1], "900 K": [0.0046, 0.046, 0.45, 3.8]}, "third": {"300 K": [0.0017, 0.017, 0.16, 1.0], "600 K": [null, null, null, null], "900 K": [null, null, null, null]}}, "fermi_level_above_the_conduction_band_bottom_eV": {"300 K": [-0.14, -0.08, -0.02, 0.08], "600 K": [-0.34, -0.22, -0.1, 0.04], "900 K": [-0.57, -0.4, -0.21, -0.03]}, "conductivity_mass_in_electron_masses": {"300 K": [3.3, 3.3, 3.3, 4.0], "600 K": [4.9, 4.9, 5.0, 6.1], "900 K": [7.8, 7.9, 8.0, 9.3]}, "seebeck_mass_in_electron_masses": {"300 K": [3.7, 3.7, 3.6, 2.8], "600 K": [3.1, 3.1, 3.1, 2.8], "900 K": [3.0, 3.0, 3.0, 2.9]}, "highest_power_factor_over_relaxation_time_1e10_W_per_m_K2_s": {"300 K": 7.4, "600 K": 10, "900 K": 11}, "doping_at_that_power_factor_per_cm3": {"300 K": 3e+20, "600 K": 6e+20, "900 K": 9e+20}, "seebeck_coefficient_at_that_power_factor_microvolt_per_K": {"300 K": -173, "600 K": -186, "900 K": -193}, "gap_of_these_bands_eV": 2.61}, "structure": {"cell": {"a": 5.417, "b": 13.11, "c": 7.163, "beta": 115.57}, "sites": [["La", "4e", 0.1591, 0.0686, 0.2844], ["Mo", "4e", 0.4157, 0.1329, 0.8544], ["O", "4e", 0.0466, 0.5516, 0.9859], ["O", "4e", 0.2142, 0.0564, 0.9497], ["O", "4e", 0.2844, 0.6601, 0.4278], ["O", "4e", 0.2613, 0.2495, 0.2577], ["O", "4e", 0.4842, 0.5749, 0.8299]], "relaxed_in": "r²SCAN", "starting_structure": "a calculated one from the Alexandria database"}, "ground_state": {"method": "r²SCAN", "program": "dft", "energy_above_hull_meV_per_atom": 59, "magnetic_order": "none"}, "notes_on_the_results": {"notes": ["The bands have a gap of 2.61 eV, against a gap of 2.61 eV without spin–orbit coupling. r²SCAN puts empty f bands too low and filled ones too high, so these results would be unreliable if the narrow f bands of La lay near a band edge, which this calculation doesn't tell.", "The sums count the calculated bands' states within 1.2 eV of the band edges, with BoltzTraP2's limit on the Fermi function's argument (fd._FD_XMAX) set to 60. For the second set, our script finds the mean squared velocity at each energy in bins of 0.005 meV, on up to eight randomly shifted k-meshes.", "BoltzTraP2 interpolated the bands from 315 k-points that symmetry leaves distinct, and misses further points near the edges by about 2 meV. The crystal's lattice planes lie up to 13.1 Å apart, so each k-point near a band edge was put on a line of 16 across the zone, at right angles to those planes. As a check, the sums were repeated with lines of half as many, and with a Fourier series that is smoother from one line to the next, each time with other random shifts. That changes the given tables of Seebeck coefficients and conductivities by 5% or less, with a coefficient's size taken as at least 86 μV/K and at most 500. Any that it changes by over 5%, or doesn't give, is null, as is an axis's coefficient wherever its conductivity is. So is any mass or power factor that rests on one, or itself changes by over 10%, or whose best doping isn't settled."]}, "run_times": {"this_property": ["r²SCAN+SOC single point with band energies, 2 runs (28 atoms, 24 k-points): 52 s (bands at 39 k-points) and 1.8 min (bands at 63 k-points) on 16 vCPUs (AMD EPYC).", "r²SCAN+SOC single point with band energies, 2 runs (28 atoms, 24 k-points): 1.9 min (bands at 129 k-points) and 4.2 min (bands at 130 k-points) on 16 vCPUs (Intel Xeon).", "BoltzTraP2, band interpolation and Boltzmann transport, 3 runs (28 atoms, 12 bands): from 14 s (175 irreducible k-points) to 19 s (315 irreducible k-points) on 4 vCPUs (AMD EPYC), summing to 50 s.", "Together these used 2.4 vCPU-hours."]}}